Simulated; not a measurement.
{"formula": "CsV2Cl6", "space_group": "C2/m", "property": "magnetocrystalline anisotropy and orbital moments", "method": {"name": "r²SCAN with spin–orbit coupling, by second variation with a local stand-in for r²SCAN's exchange–correlation kernel in the spins' response", "program": "dft", "known_error": "On 20 ferromagnetic metals in our tests, given their measured structures and orders, it had the measured easy direction for 15 and the anisotropy constant within a factor of two for 10, but another order can reverse its sign."}, "notes": ["These values belong to the calculated collinear order, which may well not be the real one, and another order would have others.", "The finest k-mesh has 1,440 points, with 150 empty bands and a smearing of 0.1 eV.", "The remaining notes are on the crystal's structure and ground state.", "r²SCAN+U+rVV10 can choose the wrong magnetic order, or give one to a crystal that really has none.", "With a U, an order of the d orbitals can distort a crystal far more than it really does."], "caution": "The crystal's structure or ground state is in some doubt; see the notes after the results.", "structure": {"cell": {"a": 6.28, "b": 10.922, "c": 7.808, "beta": 90.19}, "sites": [["Cs", "2a", 0, 0, 0], ["V", "4h", 0, 0.3335, 0.5], ["Cl", "4i", 0.3722, 0, 0.3203], ["Cl", "8j", 0.1814, 0.1818, 0.6762]], "relaxed_in": "r²SCAN+U+rVV10 (U = 1 eV on V)", "starting_structure": "a calculated one from the Alexandria database"}, "values": {"anisotropy_constant_MJ_per_m3": null}, "ground_state": {"method": "r²SCAN+U+rVV10", "program": "dft", "energy_above_hull_meV_per_atom": 44, "magnetic_order": "ferromagnetic", "kind_of_order_is_decided_in_this_method": false}, "notes_on_the_results": {"notes": ["None of the figures below is given as a value, since it is an oxide or a halide that comes out as a metal, which is often false and then spoils the anisotropy.", "Spin–orbit coupling is added to the collinear state by second variation. In r²SCAN the spin moments within atomic spheres are V 2.15 μB. This calculation leaves out the U, so its moments and gap differ from the ground state's. The net spin moment gives μ₀M = 0.22 T.", "The easiest direction comes out as [−0.06 0 1]. Spins along [1 0 0.04] cost 0.271 meV per magnetic atom more, and along b, the hardest, 0.284. The barrier between the first two is K = 0.324 MJ/m³, to within about 0.037 from the k-points and their smearing.", "Orbital moments within atomic spheres, in second variation, with the spins along [−0.06 0 1] and then along [1 0 0.04], and positive where parallel to the atom's spin: V −0.082 and −0.046 μB.", "The remaining notes are on the crystal's structure and ground state.", "The crystal's structure is within 0.1 Å of space group P-31m.", "The crystal's relaxation began in space group P-31m with 9 atoms in the primitive cell, and didn't keep that symmetry.", "The magnetic order is undecided, since the lowest states are too close to rank with confidence.", "The crystal comes out as a metal with its U, which suits insulators: a U favours moments, and an order of charges or orbitals that would open a gap can be missed."]}, "run_times": {"this_property": ["r²SCAN single point with force-theorem magnetic anisotropy, 2 runs (9 atoms, 180 k-points, spin-polarised): 57 s and 2.1 min (1,440-point k-mesh for the non-self-consistent bands) on 16 vCPUs.", "pymatgen, Ewald sums of magnetic dipoles: 1 s on 4 vCPUs (AMD EPYC).", "Together these used 50 vCPU-minutes."]}}